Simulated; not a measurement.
{"series": "on β-Si₃N₄(0001) with 6.0 NH₂ and 6.0 NH per nm², at a grafted M–NH₂: WF₆ binds at N–H and loses F as HF", "what_changes": "the hydroxide or amide that is grafted beneath", "about": "These values are gathered from the members' own records, and the series may have further members that aren't given here. A pair of members is compared in the methods that have both. The methods disagree on it if two put it in opposite orders, each by more than any stated margin, and it's otherwise too close to tell if one is within that margin. Signs are counted likewise. A percentage is null where the mean size is within the margin. Agreement between methods doesn't show that they're right.", "quantities": [{"quantity": "the barrier from the lowest earlier minimum on the surface to the saddle, in eV", "methods_and_checks": [{"for": ["Al(NH₂)₂", "B(NH₂)₂", "Ta(NH₂)₄"], "about": "Plane-wave PAW DFT on slabs in VASP 6.6.1, with no zero-point terms. A learned potential proposed the structures, r²SCAN+rVV10 converged them, and any other method is a single point on those. This sort of step missed our check against measurements. Against 4 measured apparent activation energies, of silanes with silica's OH and of water with Al–CH₃, with zero-point terms added, r²SCAN+rVV10 was off by 0.27 eV on average (31% of their mean size), and too low in 2. On the same structures the error was 0.26 eV (30%) in HSE06-D3(BJ), 0.28 eV (33%) in rev-vdW-DF2, 0.48 eV (56%) in RPBE. Of 5 differences over 0.3 eV between those cases, r²SCAN+rVV10 had the right sign in 3, and was off by 0.45 eV (55%) on average. One reference was measured in supercritical CO₂, and one is our slope through two measured rates. No barrier of a metal precursor, or on a nitride, was checked. As a rough test of energies, one molecule's ligand exchanges in r²SCAN+rVV10 released this share of a whole cycle's measured heat, which includes the film's condensation: 72% for Al₂O₃. These checks, and any counts of repeated searches, are from calculations in our DFT code, another code. On our DFT code's structures for 81 cases, VASP's barriers and energies differed from that code's by a mean 0.016 eV in r²SCAN+rVV10 (1.4% of their mean size), by 0.009 eV or less in HSE06-D3(BJ) and RPBE (under 1%), and by 0.031 eV in rev-vdW-DF2 (3%). In the 38 quickest of 64 cases that were repeated whole, r²SCAN+rVV10's values differed by a median 0.013 eV (1%). But three of those searches ended with another path or site, and had values up to fourfold, or 1.5 eV, apart. RPBE has no dispersion term, so can put a state that dispersion binds, as it does a large adsorbed molecule, far too high. The methods' agreement is therefore also counted without it."}, {"for": ["Ga(NH₂)₂", "Si(NH₂)₃"], "about": "Plane-wave PAW DFT on slabs in VASP 6.6.1, with no zero-point terms. A learned potential proposed the structures, r²SCAN+rVV10 converged them, and any other method is a single point on those. This sort of step missed our check against measurements. Against 4 measured apparent activation energies, of silanes with silica's OH and of water with Al–CH₃, with zero-point terms added, r²SCAN+rVV10 was off by 0.27 eV on average (31% of their mean size), and too low in 2. On the same structures the error was 0.26 eV (30%) in HSE06-D3(BJ), 0.28 eV (33%) in rev-vdW-DF2, 0.48 eV (56%) in RPBE. Of 5 differences over 0.3 eV between those cases, r²SCAN+rVV10 had the right sign in 3, and was off by 0.45 eV (55%) on average. One reference was measured in supercritical CO₂, and one is our slope through two measured rates. No barrier of a metal precursor, or on a nitride, was checked. As a rough test of energies, one molecule's ligand exchanges in r²SCAN+rVV10 released this share of a whole cycle's measured heat, which includes the film's condensation: 72% for Al₂O₃. These checks, and any counts of repeated searches, are from calculations in our DFT code, another code. On our DFT code's structures for 81 cases, VASP's barriers and energies differed from that code's by a mean 0.016 eV in r²SCAN+rVV10 (1.4% of their mean size), by 0.009 eV or less in HSE06-D3(BJ) and RPBE (under 1%), and by 0.031 eV in rev-vdW-DF2 (3%). In the 38 quickest of 64 cases that were repeated whole, r²SCAN+rVV10's values differed by a median 0.013 eV (1%). But three of those searches ended with another path or site, and had values up to fourfold, or 1.5 eV, apart. RPBE has no dispersion term, so can put a state that dispersion binds, as it does a large adsorbed molecule, far too high. The methods' agreement is therefore also counted without it. A value “on a cluster” is a hybrid's on the slab, corrected to the named method on a cluster that is cut from it, and so isn't independent of that hybrid's."}], "members": [{"member": "Al(NH₂)₂", "r²SCAN+rVV10": 0.54, "HSE06-D3(BJ)": 0.54, "rev-vdW-DF2": 0.47, "RPBE": 0.55}, {"member": "B(NH₂)₂", "r²SCAN+rVV10": 0.89, "HSE06-D3(BJ)": 0.74, "rev-vdW-DF2": 0.71, "RPBE": 0.18}, {"member": "Ga(NH₂)₂", "r²SCAN+rVV10": 0.72, "HSE06-D3(BJ)": 0.75, "rev-vdW-DF2": 0.71, "RPBE": 0.95, "ωB97M-V on a cluster": 0.81}, {"member": "Si(NH₂)₃", "r²SCAN+rVV10": 1.18, "HSE06-D3(BJ)": 1.13, "rev-vdW-DF2": 1.02, "RPBE": 0.57, "ωB97M-V on a cluster": 1.25}, {"member": "Ta(NH₂)₄", "r²SCAN+rVV10": 1.28, "HSE06-D3(BJ)": 1.27, "rev-vdW-DF2": 1.21, "RPBE": 1.22}], "agreement": {"margin": 0.03, "all methods but RPBE and ωB97M-V on a cluster": {"on_each_member's_sign": {"agree": 5, "disagree": 0}, "on_each_pair's_order": {"agree": 9, "disagree": 0, "too_close_to_tell": 1}}, "all methods": {"on_each_member's_sign": {"agree": 5, "disagree": 0}, "on_each_pair's_order": {"agree": 6, "disagree": 3, "too_close_to_tell": 1}}, "HSE06-D3(BJ) against r²SCAN+rVV10": {"on_each_member's_sign": {"agree": 5, "disagree": 0}, "on_each_pair's_order": {"agree": 9, "disagree": 0, "too_close_to_tell": 1}, "mean_difference": -0.036, "mean_absolute_difference_as_percent_of_the_mean_size": 5.2, "mean_absolute_difference_in_changes_between_members_as_percent_of_their_mean_size": 21.1}, "rev-vdW-DF2 against r²SCAN+rVV10": {"on_each_member's_sign": {"agree": 5, "disagree": 0}, "on_each_pair's_order": {"agree": 9, "disagree": 0, "too_close_to_tell": 1}, "mean_difference": -0.098, "mean_absolute_difference_as_percent_of_the_mean_size": 10.6, "mean_absolute_difference_in_changes_between_members_as_percent_of_their_mean_size": 22.2}, "RPBE against r²SCAN+rVV10": {"on_each_member's_sign": {"agree": 5, "disagree": 0}, "on_each_pair's_order": {"agree": 6, "disagree": 3, "too_close_to_tell": 1}, "mean_difference": -0.228, "mean_absolute_difference_as_percent_of_the_mean_size": 35.1, "mean_absolute_difference_in_changes_between_members_as_percent_of_their_mean_size": 128.9}, "ωB97M-V on a cluster against r²SCAN+rVV10": {"on_each_member's_sign": {"agree": 2, "disagree": 0}, "on_each_pair's_order": {"agree": 1, "disagree": 0}, "mean_difference": 0.08, "mean_absolute_difference_as_percent_of_the_mean_size": 8.4, "mean_absolute_difference_in_changes_between_members_as_percent_of_their_mean_size": 4.3}}}, {"quantity": "the largest rise on the whole way from the reactants to the products, any desorption included, in eV", "methods_and_checks": [{"for": ["Al(NH₂)₂", "B(NH₂)₂", "Ta(NH₂)₄"], "about": "Plane-wave PAW DFT on slabs in VASP 6.6.1, with no zero-point terms. A learned potential proposed the structures, r²SCAN+rVV10 converged them, and any other method is a single point on those. This sort of step missed our check against measurements. Against 4 measured apparent activation energies, of silanes with silica's OH and of water with Al–CH₃, with zero-point terms added, r²SCAN+rVV10 was off by 0.27 eV on average (31% of their mean size), and too low in 2. On the same structures the error was 0.26 eV (30%) in HSE06-D3(BJ), 0.28 eV (33%) in rev-vdW-DF2, 0.48 eV (56%) in RPBE. Of 5 differences over 0.3 eV between those cases, r²SCAN+rVV10 had the right sign in 3, and was off by 0.45 eV (55%) on average. One reference was measured in supercritical CO₂, and one is our slope through two measured rates. No barrier of a metal precursor, or on a nitride, was checked. As a rough test of energies, one molecule's ligand exchanges in r²SCAN+rVV10 released this share of a whole cycle's measured heat, which includes the film's condensation: 72% for Al₂O₃. These checks, and any counts of repeated searches, are from calculations in our DFT code, another code. On our DFT code's structures for 81 cases, VASP's barriers and energies differed from that code's by a mean 0.016 eV in r²SCAN+rVV10 (1.4% of their mean size), by 0.009 eV or less in HSE06-D3(BJ) and RPBE (under 1%), and by 0.031 eV in rev-vdW-DF2 (3%). In the 38 quickest of 64 cases that were repeated whole, r²SCAN+rVV10's values differed by a median 0.013 eV (1%). But three of those searches ended with another path or site, and had values up to fourfold, or 1.5 eV, apart. RPBE has no dispersion term, so can put a state that dispersion binds, as it does a large adsorbed molecule, far too high. The methods' agreement is therefore also counted without it."}, {"for": ["Ga(NH₂)₂", "Si(NH₂)₃"], "about": "Plane-wave PAW DFT on slabs in VASP 6.6.1, with no zero-point terms. A learned potential proposed the structures, r²SCAN+rVV10 converged them, and any other method is a single point on those. This sort of step missed our check against measurements. Against 4 measured apparent activation energies, of silanes with silica's OH and of water with Al–CH₃, with zero-point terms added, r²SCAN+rVV10 was off by 0.27 eV on average (31% of their mean size), and too low in 2. On the same structures the error was 0.26 eV (30%) in HSE06-D3(BJ), 0.28 eV (33%) in rev-vdW-DF2, 0.48 eV (56%) in RPBE. Of 5 differences over 0.3 eV between those cases, r²SCAN+rVV10 had the right sign in 3, and was off by 0.45 eV (55%) on average. One reference was measured in supercritical CO₂, and one is our slope through two measured rates. No barrier of a metal precursor, or on a nitride, was checked. As a rough test of energies, one molecule's ligand exchanges in r²SCAN+rVV10 released this share of a whole cycle's measured heat, which includes the film's condensation: 72% for Al₂O₃. These checks, and any counts of repeated searches, are from calculations in our DFT code, another code. On our DFT code's structures for 81 cases, VASP's barriers and energies differed from that code's by a mean 0.016 eV in r²SCAN+rVV10 (1.4% of their mean size), by 0.009 eV or less in HSE06-D3(BJ) and RPBE (under 1%), and by 0.031 eV in rev-vdW-DF2 (3%). In the 38 quickest of 64 cases that were repeated whole, r²SCAN+rVV10's values differed by a median 0.013 eV (1%). But three of those searches ended with another path or site, and had values up to fourfold, or 1.5 eV, apart. RPBE has no dispersion term, so can put a state that dispersion binds, as it does a large adsorbed molecule, far too high. The methods' agreement is therefore also counted without it. A value “on a cluster” is a hybrid's on the slab, corrected to the named method on a cluster that is cut from it, and so isn't independent of that hybrid's."}], "members": [{"member": "Al(NH₂)₂", "r²SCAN+rVV10": 0.6, "HSE06-D3(BJ)": 0.54, "rev-vdW-DF2": 0.47, "RPBE": 0.55}, {"member": "B(NH₂)₂", "r²SCAN+rVV10": 1.42, "HSE06-D3(BJ)": 1.02, "rev-vdW-DF2": 1.04, "RPBE": 0.78}, {"member": "Ga(NH₂)₂", "r²SCAN+rVV10": 0.84, "HSE06-D3(BJ)": 0.75, "rev-vdW-DF2": 0.71, "RPBE": 0.95, "ωB97M-V on a cluster": 0.81}, {"member": "Si(NH₂)₃", "r²SCAN+rVV10": 1.24, "HSE06-D3(BJ)": 1.13, "rev-vdW-DF2": 1.02, "RPBE": 1.28, "ωB97M-V on a cluster": 1.25}, {"member": "Ta(NH₂)₄", "r²SCAN+rVV10": 1.28, "HSE06-D3(BJ)": 1.27, "rev-vdW-DF2": 1.21, "RPBE": 1.22}], "agreement": {"margin": 0.03, "all methods but RPBE and ωB97M-V on a cluster": {"on_each_member's_sign": {"agree": 5, "disagree": 0}, "on_each_pair's_order": {"agree": 8, "disagree": 2}}, "all methods": {"on_each_member's_sign": {"agree": 5, "disagree": 0}, "on_each_pair's_order": {"agree": 6, "disagree": 4}}, "HSE06-D3(BJ) against r²SCAN+rVV10": {"on_each_member's_sign": {"agree": 5, "disagree": 0}, "on_each_pair's_order": {"agree": 8, "disagree": 2}, "mean_difference": -0.134, "mean_absolute_difference_as_percent_of_the_mean_size": 12.5, "mean_absolute_difference_in_changes_between_members_as_percent_of_their_mean_size": 39.9}, "rev-vdW-DF2 against r²SCAN+rVV10": {"on_each_member's_sign": {"agree": 5, "disagree": 0}, "on_each_pair's_order": {"agree": 8, "disagree": 1, "too_close_to_tell": 1}, "mean_difference": -0.186, "mean_absolute_difference_as_percent_of_the_mean_size": 17.3, "mean_absolute_difference_in_changes_between_members_as_percent_of_their_mean_size": 34.1}, "RPBE against r²SCAN+rVV10": {"on_each_member's_sign": {"agree": 5, "disagree": 0}, "on_each_pair's_order": {"agree": 6, "disagree": 4}, "mean_difference": -0.12, "mean_absolute_difference_as_percent_of_the_mean_size": 16.7, "mean_absolute_difference_in_changes_between_members_as_percent_of_their_mean_size": 76.9}, "ωB97M-V on a cluster against r²SCAN+rVV10": {"on_each_member's_sign": {"agree": 2, "disagree": 0}, "on_each_pair's_order": {"agree": 1, "disagree": 0}, "mean_difference": -0.01, "mean_absolute_difference_as_percent_of_the_mean_size": 1.9, "mean_absolute_difference_in_changes_between_members_as_percent_of_their_mean_size": 10.0}}}, {"quantity": "the saddle's energy from the gas, in eV", "methods_and_checks": [{"for": ["Al(NH₂)₂", "B(NH₂)₂", "Ta(NH₂)₄"], "about": "Plane-wave PAW DFT on slabs in VASP 6.6.1, with no zero-point terms. A learned potential proposed the structures, r²SCAN+rVV10 converged them, and any other method is a single point on those. This sort of step missed our check against measurements. Against 4 measured apparent activation energies, of silanes with silica's OH and of water with Al–CH₃, with zero-point terms added, r²SCAN+rVV10 was off by 0.27 eV on average (31% of their mean size), and too low in 2. On the same structures the error was 0.26 eV (30%) in HSE06-D3(BJ), 0.28 eV (33%) in rev-vdW-DF2, 0.48 eV (56%) in RPBE. Of 5 differences over 0.3 eV between those cases, r²SCAN+rVV10 had the right sign in 3, and was off by 0.45 eV (55%) on average. One reference was measured in supercritical CO₂, and one is our slope through two measured rates. No barrier of a metal precursor, or on a nitride, was checked. As a rough test of energies, one molecule's ligand exchanges in r²SCAN+rVV10 released this share of a whole cycle's measured heat, which includes the film's condensation: 72% for Al₂O₃. These checks, and any counts of repeated searches, are from calculations in our DFT code, another code. On our DFT code's structures for 81 cases, VASP's barriers and energies differed from that code's by a mean 0.016 eV in r²SCAN+rVV10 (1.4% of their mean size), by 0.009 eV or less in HSE06-D3(BJ) and RPBE (under 1%), and by 0.031 eV in rev-vdW-DF2 (3%). In the 38 quickest of 64 cases that were repeated whole, r²SCAN+rVV10's values differed by a median 0.013 eV (1%). But three of those searches ended with another path or site, and had values up to fourfold, or 1.5 eV, apart. RPBE has no dispersion term, so can put a state that dispersion binds, as it does a large adsorbed molecule, far too high. The methods' agreement is therefore also counted without it."}, {"for": ["Ga(NH₂)₂", "Si(NH₂)₃"], "about": "Plane-wave PAW DFT on slabs in VASP 6.6.1, with no zero-point terms. A learned potential proposed the structures, r²SCAN+rVV10 converged them, and any other method is a single point on those. This sort of step missed our check against measurements. Against 4 measured apparent activation energies, of silanes with silica's OH and of water with Al–CH₃, with zero-point terms added, r²SCAN+rVV10 was off by 0.27 eV on average (31% of their mean size), and too low in 2. On the same structures the error was 0.26 eV (30%) in HSE06-D3(BJ), 0.28 eV (33%) in rev-vdW-DF2, 0.48 eV (56%) in RPBE. Of 5 differences over 0.3 eV between those cases, r²SCAN+rVV10 had the right sign in 3, and was off by 0.45 eV (55%) on average. One reference was measured in supercritical CO₂, and one is our slope through two measured rates. No barrier of a metal precursor, or on a nitride, was checked. As a rough test of energies, one molecule's ligand exchanges in r²SCAN+rVV10 released this share of a whole cycle's measured heat, which includes the film's condensation: 72% for Al₂O₃. These checks, and any counts of repeated searches, are from calculations in our DFT code, another code. On our DFT code's structures for 81 cases, VASP's barriers and energies differed from that code's by a mean 0.016 eV in r²SCAN+rVV10 (1.4% of their mean size), by 0.009 eV or less in HSE06-D3(BJ) and RPBE (under 1%), and by 0.031 eV in rev-vdW-DF2 (3%). In the 38 quickest of 64 cases that were repeated whole, r²SCAN+rVV10's values differed by a median 0.013 eV (1%). But three of those searches ended with another path or site, and had values up to fourfold, or 1.5 eV, apart. RPBE has no dispersion term, so can put a state that dispersion binds, as it does a large adsorbed molecule, far too high. The methods' agreement is therefore also counted without it. A value “on a cluster” is a hybrid's on the slab, corrected to the named method on a cluster that is cut from it, and so isn't independent of that hybrid's."}], "members": [{"member": "Al(NH₂)₂", "r²SCAN+rVV10": -0.85, "HSE06-D3(BJ)": -0.8, "rev-vdW-DF2": -0.66, "RPBE": 0.46}, {"member": "B(NH₂)₂", "r²SCAN+rVV10": -0.31, "HSE06-D3(BJ)": -0.23, "rev-vdW-DF2": -0.13, "RPBE": 0.78}, {"member": "Ga(NH₂)₂", "r²SCAN+rVV10": -0.77, "HSE06-D3(BJ)": -0.67, "rev-vdW-DF2": -0.52, "RPBE": 0.54, "ωB97M-V on a cluster": -0.7}, {"member": "Si(NH₂)₃", "r²SCAN+rVV10": -0.03, "HSE06-D3(BJ)": 0.08, "rev-vdW-DF2": 0.13, "RPBE": 1.28, "ωB97M-V on a cluster": 0.12}, {"member": "Ta(NH₂)₄", "r²SCAN+rVV10": -0.35, "HSE06-D3(BJ)": -0.2, "rev-vdW-DF2": -0.09, "RPBE": 1.1}], "agreement": {"margin": 0.03, "all methods but RPBE and ωB97M-V on a cluster": {"on_each_member's_sign": {"agree": 4, "disagree": 0, "too_close_to_tell": 1}, "on_each_pair's_order": {"agree": 9, "disagree": 1}}, "all methods": {"on_each_member's_sign": {"agree": 0, "disagree": 4, "too_close_to_tell": 1}, "on_each_pair's_order": {"agree": 9, "disagree": 1}}, "HSE06-D3(BJ) against r²SCAN+rVV10": {"on_each_member's_sign": {"agree": 4, "disagree": 0, "too_close_to_tell": 1}, "on_each_pair's_order": {"agree": 9, "disagree": 0, "too_close_to_tell": 1}, "mean_difference": 0.098, "mean_absolute_difference_as_percent_of_the_mean_size": 21.2, "mean_absolute_difference_in_changes_between_members_as_percent_of_their_mean_size": 11.0}, "rev-vdW-DF2 against r²SCAN+rVV10": {"on_each_member's_sign": {"agree": 4, "disagree": 0, "too_close_to_tell": 1}, "on_each_pair's_order": {"agree": 9, "disagree": 1}, "mean_difference": 0.208, "mean_absolute_difference_as_percent_of_the_mean_size": 45.0, "mean_absolute_difference_in_changes_between_members_as_percent_of_their_mean_size": 12.9}, "RPBE against r²SCAN+rVV10": {"on_each_member's_sign": {"agree": 0, "disagree": 4, "too_close_to_tell": 1}, "on_each_pair's_order": {"agree": 9, "disagree": 1}, "mean_difference": 1.29, "mean_absolute_difference_as_percent_of_the_mean_size": 280.1, "mean_absolute_difference_in_changes_between_members_as_percent_of_their_mean_size": 34.3}, "ωB97M-V on a cluster against r²SCAN+rVV10": {"on_each_member's_sign": {"agree": 1, "disagree": 0, "too_close_to_tell": 1}, "on_each_pair's_order": {"agree": 1, "disagree": 0}, "mean_difference": 0.11, "mean_absolute_difference_as_percent_of_the_mean_size": 27.5, "mean_absolute_difference_in_changes_between_members_as_percent_of_their_mean_size": 10.8}}}, {"quantity": "the adsorption energy, in eV", "methods_and_checks": [{"for": ["Al(NH₂)₂", "B(NH₂)₂", "Ta(NH₂)₄"], "about": "Plane-wave PAW DFT on slabs in VASP 6.6.1, with no zero-point terms. A learned potential proposed the structures, r²SCAN+rVV10 converged them, and any other method is a single point on those. This sort of step missed our check against measurements. Against 4 measured apparent activation energies, of silanes with silica's OH and of water with Al–CH₃, with zero-point terms added, r²SCAN+rVV10 was off by 0.27 eV on average (31% of their mean size), and too low in 2. On the same structures the error was 0.26 eV (30%) in HSE06-D3(BJ), 0.28 eV (33%) in rev-vdW-DF2, 0.48 eV (56%) in RPBE. Of 5 differences over 0.3 eV between those cases, r²SCAN+rVV10 had the right sign in 3, and was off by 0.45 eV (55%) on average. One reference was measured in supercritical CO₂, and one is our slope through two measured rates. No barrier of a metal precursor, or on a nitride, was checked. As a rough test of energies, one molecule's ligand exchanges in r²SCAN+rVV10 released this share of a whole cycle's measured heat, which includes the film's condensation: 72% for Al₂O₃. These checks, and any counts of repeated searches, are from calculations in our DFT code, another code. On our DFT code's structures for 81 cases, VASP's barriers and energies differed from that code's by a mean 0.016 eV in r²SCAN+rVV10 (1.4% of their mean size), by 0.009 eV or less in HSE06-D3(BJ) and RPBE (under 1%), and by 0.031 eV in rev-vdW-DF2 (3%). In the 38 quickest of 64 cases that were repeated whole, r²SCAN+rVV10's values differed by a median 0.013 eV (1%). But three of those searches ended with another path or site, and had values up to fourfold, or 1.5 eV, apart. RPBE has no dispersion term, so can put a state that dispersion binds, as it does a large adsorbed molecule, far too high. The methods' agreement is therefore also counted without it."}, {"for": ["Ga(NH₂)₂", "Si(NH₂)₃"], "about": "Plane-wave PAW DFT on slabs in VASP 6.6.1, with no zero-point terms. A learned potential proposed the structures, r²SCAN+rVV10 converged them, and any other method is a single point on those. This sort of step missed our check against measurements. Against 4 measured apparent activation energies, of silanes with silica's OH and of water with Al–CH₃, with zero-point terms added, r²SCAN+rVV10 was off by 0.27 eV on average (31% of their mean size), and too low in 2. On the same structures the error was 0.26 eV (30%) in HSE06-D3(BJ), 0.28 eV (33%) in rev-vdW-DF2, 0.48 eV (56%) in RPBE. Of 5 differences over 0.3 eV between those cases, r²SCAN+rVV10 had the right sign in 3, and was off by 0.45 eV (55%) on average. One reference was measured in supercritical CO₂, and one is our slope through two measured rates. No barrier of a metal precursor, or on a nitride, was checked. As a rough test of energies, one molecule's ligand exchanges in r²SCAN+rVV10 released this share of a whole cycle's measured heat, which includes the film's condensation: 72% for Al₂O₃. These checks, and any counts of repeated searches, are from calculations in our DFT code, another code. On our DFT code's structures for 81 cases, VASP's barriers and energies differed from that code's by a mean 0.016 eV in r²SCAN+rVV10 (1.4% of their mean size), by 0.009 eV or less in HSE06-D3(BJ) and RPBE (under 1%), and by 0.031 eV in rev-vdW-DF2 (3%). In the 38 quickest of 64 cases that were repeated whole, r²SCAN+rVV10's values differed by a median 0.013 eV (1%). But three of those searches ended with another path or site, and had values up to fourfold, or 1.5 eV, apart. RPBE has no dispersion term, so can put a state that dispersion binds, as it does a large adsorbed molecule, far too high. The methods' agreement is therefore also counted without it. A value “on a cluster” is a hybrid's on the slab, corrected to the named method on a cluster that is cut from it, and so isn't independent of that hybrid's."}], "members": [{"member": "Al(NH₂)₂", "r²SCAN+rVV10": -1.39, "HSE06-D3(BJ)": -1.33, "rev-vdW-DF2": -1.12, "RPBE": 0.01}, {"member": "B(NH₂)₂", "r²SCAN+rVV10": -1.19, "HSE06-D3(BJ)": -0.97, "rev-vdW-DF2": -0.83, "RPBE": 0.75}, {"member": "Ga(NH₂)₂", "r²SCAN+rVV10": -1.5, "HSE06-D3(BJ)": -1.43, "rev-vdW-DF2": -1.24, "RPBE": -0.41, "ωB97M-V on a cluster": -1.52}, {"member": "Si(NH₂)₃", "r²SCAN+rVV10": -1.21, "HSE06-D3(BJ)": -1.04, "rev-vdW-DF2": -0.89, "RPBE": 0.7, "ωB97M-V on a cluster": -1.13}, {"member": "Ta(NH₂)₄", "r²SCAN+rVV10": -1.63, "HSE06-D3(BJ)": -1.47, "rev-vdW-DF2": -1.3, "RPBE": -0.11}], "agreement": {"margin": 0.03, "all methods but RPBE and ωB97M-V on a cluster": {"on_each_member's_sign": {"agree": 5, "disagree": 0}, "on_each_pair's_order": {"agree": 9, "disagree": 0, "too_close_to_tell": 1}}, "all methods": {"on_each_member's_sign": {"agree": 2, "disagree": 2, "too_close_to_tell": 1}, "on_each_pair's_order": {"agree": 8, "disagree": 1, "too_close_to_tell": 1}}, "HSE06-D3(BJ) against r²SCAN+rVV10": {"on_each_member's_sign": {"agree": 5, "disagree": 0}, "on_each_pair's_order": {"agree": 9, "disagree": 0, "too_close_to_tell": 1}, "mean_difference": 0.136, "mean_absolute_difference_as_percent_of_the_mean_size": 9.8, "mean_absolute_difference_in_changes_between_members_as_percent_of_their_mean_size": 35.9}, "rev-vdW-DF2 against r²SCAN+rVV10": {"on_each_member's_sign": {"agree": 5, "disagree": 0}, "on_each_pair's_order": {"agree": 9, "disagree": 0, "too_close_to_tell": 1}, "mean_difference": 0.308, "mean_absolute_difference_as_percent_of_the_mean_size": 22.3, "mean_absolute_difference_in_changes_between_members_as_percent_of_their_mean_size": 22.2}, "RPBE against r²SCAN+rVV10": {"on_each_member's_sign": {"agree": 2, "disagree": 2, "too_close_to_tell": 1}, "on_each_pair's_order": {"agree": 8, "disagree": 1, "too_close_to_tell": 1}, "mean_difference": 1.57, "mean_absolute_difference_as_percent_of_the_mean_size": 113.6, "mean_absolute_difference_in_changes_between_members_as_percent_of_their_mean_size": 188.9}, "ωB97M-V on a cluster against r²SCAN+rVV10": {"on_each_member's_sign": {"agree": 2, "disagree": 0}, "on_each_pair's_order": {"agree": 1, "disagree": 0}, "mean_difference": 0.03, "mean_absolute_difference_as_percent_of_the_mean_size": 3.7, "mean_absolute_difference_in_changes_between_members_as_percent_of_their_mean_size": 34.5}}}, {"quantity": "the reaction energy, in eV", "methods_and_checks": [{"for": ["Al(NH₂)₂", "B(NH₂)₂", "Ta(NH₂)₄"], "about": "Plane-wave PAW DFT on slabs in VASP 6.6.1, with no zero-point terms. A learned potential proposed the structures, r²SCAN+rVV10 converged them, and any other method is a single point on those. This sort of step missed our check against measurements. Against 4 measured apparent activation energies, of silanes with silica's OH and of water with Al–CH₃, with zero-point terms added, r²SCAN+rVV10 was off by 0.27 eV on average (31% of their mean size), and too low in 2. On the same structures the error was 0.26 eV (30%) in HSE06-D3(BJ), 0.28 eV (33%) in rev-vdW-DF2, 0.48 eV (56%) in RPBE. Of 5 differences over 0.3 eV between those cases, r²SCAN+rVV10 had the right sign in 3, and was off by 0.45 eV (55%) on average. One reference was measured in supercritical CO₂, and one is our slope through two measured rates. No barrier of a metal precursor, or on a nitride, was checked. As a rough test of energies, one molecule's ligand exchanges in r²SCAN+rVV10 released this share of a whole cycle's measured heat, which includes the film's condensation: 72% for Al₂O₃. These checks, and any counts of repeated searches, are from calculations in our DFT code, another code. On our DFT code's structures for 81 cases, VASP's barriers and energies differed from that code's by a mean 0.016 eV in r²SCAN+rVV10 (1.4% of their mean size), by 0.009 eV or less in HSE06-D3(BJ) and RPBE (under 1%), and by 0.031 eV in rev-vdW-DF2 (3%). In the 38 quickest of 64 cases that were repeated whole, r²SCAN+rVV10's values differed by a median 0.013 eV (1%). But three of those searches ended with another path or site, and had values up to fourfold, or 1.5 eV, apart. RPBE has no dispersion term, so can put a state that dispersion binds, as it does a large adsorbed molecule, far too high. The methods' agreement is therefore also counted without it."}, {"for": ["Ga(NH₂)₂", "Si(NH₂)₃"], "about": "Plane-wave PAW DFT on slabs in VASP 6.6.1, with no zero-point terms. A learned potential proposed the structures, r²SCAN+rVV10 converged them, and any other method is a single point on those. This sort of step missed our check against measurements. Against 4 measured apparent activation energies, of silanes with silica's OH and of water with Al–CH₃, with zero-point terms added, r²SCAN+rVV10 was off by 0.27 eV on average (31% of their mean size), and too low in 2. On the same structures the error was 0.26 eV (30%) in HSE06-D3(BJ), 0.28 eV (33%) in rev-vdW-DF2, 0.48 eV (56%) in RPBE. Of 5 differences over 0.3 eV between those cases, r²SCAN+rVV10 had the right sign in 3, and was off by 0.45 eV (55%) on average. One reference was measured in supercritical CO₂, and one is our slope through two measured rates. No barrier of a metal precursor, or on a nitride, was checked. As a rough test of energies, one molecule's ligand exchanges in r²SCAN+rVV10 released this share of a whole cycle's measured heat, which includes the film's condensation: 72% for Al₂O₃. These checks, and any counts of repeated searches, are from calculations in our DFT code, another code. On our DFT code's structures for 81 cases, VASP's barriers and energies differed from that code's by a mean 0.016 eV in r²SCAN+rVV10 (1.4% of their mean size), by 0.009 eV or less in HSE06-D3(BJ) and RPBE (under 1%), and by 0.031 eV in rev-vdW-DF2 (3%). In the 38 quickest of 64 cases that were repeated whole, r²SCAN+rVV10's values differed by a median 0.013 eV (1%). But three of those searches ended with another path or site, and had values up to fourfold, or 1.5 eV, apart. RPBE has no dispersion term, so can put a state that dispersion binds, as it does a large adsorbed molecule, far too high. The methods' agreement is therefore also counted without it. A value “on a cluster” is a hybrid's on the slab, corrected to the named method on a cluster that is cut from it, and so isn't independent of that hybrid's."}], "members": [{"member": "Al(NH₂)₂", "r²SCAN+rVV10": -0.8, "HSE06-D3(BJ)": -1.0, "rev-vdW-DF2": -0.69, "RPBE": 0.05}, {"member": "B(NH₂)₂", "r²SCAN+rVV10": 0.23, "HSE06-D3(BJ)": 0.05, "rev-vdW-DF2": 0.2, "RPBE": 0.57}, {"member": "Ga(NH₂)₂", "r²SCAN+rVV10": -0.66, "HSE06-D3(BJ)": -0.81, "rev-vdW-DF2": -0.55, "RPBE": 0.15, "ωB97M-V on a cluster": -0.81}, {"member": "Si(NH₂)₃", "r²SCAN+rVV10": 0.03, "HSE06-D3(BJ)": -0.1, "rev-vdW-DF2": 0.11, "RPBE": 0.82, "ωB97M-V on a cluster": -0.05}, {"member": "Ta(NH₂)₄", "r²SCAN+rVV10": -0.67, "HSE06-D3(BJ)": -0.76, "rev-vdW-DF2": -0.49, "RPBE": 0.31}], "agreement": {"margin": 0.03, "all methods but RPBE and ωB97M-V on a cluster": {"on_each_member's_sign": {"agree": 4, "disagree": 1}, "on_each_pair's_order": {"agree": 9, "disagree": 0, "too_close_to_tell": 1}}, "all methods": {"on_each_member's_sign": {"agree": 1, "disagree": 4}, "on_each_pair's_order": {"agree": 8, "disagree": 1, "too_close_to_tell": 1}}, "HSE06-D3(BJ) against r²SCAN+rVV10": {"on_each_member's_sign": {"agree": 4, "disagree": 0, "too_close_to_tell": 1}, "on_each_pair's_order": {"agree": 9, "disagree": 0, "too_close_to_tell": 1}, "mean_difference": -0.15, "mean_absolute_difference_as_percent_of_the_mean_size": 31.4, "mean_absolute_difference_in_changes_between_members_as_percent_of_their_mean_size": 9.8}, "rev-vdW-DF2 against r²SCAN+rVV10": {"on_each_member's_sign": {"agree": 4, "disagree": 0, "too_close_to_tell": 1}, "on_each_pair's_order": {"agree": 9, "disagree": 0, "too_close_to_tell": 1}, "mean_difference": 0.09, "mean_absolute_difference_as_percent_of_the_mean_size": 21.3, "mean_absolute_difference_in_changes_between_members_as_percent_of_their_mean_size": 16.3}, "RPBE against r²SCAN+rVV10": {"on_each_member's_sign": {"agree": 1, "disagree": 3, "too_close_to_tell": 1}, "on_each_pair's_order": {"agree": 8, "disagree": 1, "too_close_to_tell": 1}, "mean_difference": 0.754, "mean_absolute_difference_as_percent_of_the_mean_size": 157.7, "mean_absolute_difference_in_changes_between_members_as_percent_of_their_mean_size": 48.6}, "ωB97M-V on a cluster against r²SCAN+rVV10": {"on_each_member's_sign": {"agree": 1, "disagree": 0, "too_close_to_tell": 1}, "on_each_pair's_order": {"agree": 1, "disagree": 0}, "mean_difference": -0.115, "mean_absolute_difference_as_percent_of_the_mean_size": 33.3, "mean_absolute_difference_in_changes_between_members_as_percent_of_their_mean_size": 10.1}}}]}